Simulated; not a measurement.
{"material": "amorphous Sn₄₅Zn₂₃Ge₂₁Si₁₁ oxide", "family": "amorphous oxide semiconductors", "design": {"base": "Sn", "second": "Zn", "second_percent": 23, "third": "Si", "third_percent": 11, "fourth": "Ge", "fourth_percent": 21}, "nominal_atomic_percent": {"Ge": 7.58, "O": 63.9, "Si": 3.97, "Sn": 16.25, "Zn": 8.3}, "method": "One cell of this glass, which learned potentials quenched from the melt and DFT then relaxed. One cell's values scatter about the glass's. Springs kept the hot anions from pairing. So fast a quench leaves more disorder than a real glass has, and the composition may really crystallise or unmix. VASP then calculated the cells in r²SCAN+rVV10 at one k-point, without spin. A learned potential proposes how the ions follow a strain or a field, and directions in which it slides are pinned. That can leave one cell's modulus a fifth too high. The moduli are Voigt's averages, an upper bound. Neighbours are counted within 1.32 times the cation's usual distance to its three nearest anions, and their means are over the cations. The mean bond length averages each kind of bond's median. The formation energy is from the elements' crystals and molecules, with no correction. The electrons' responses are plain r²SCAN's. The spectrum is of independent electrons on a finer mesh, with the empty bands raised by HSE06's shift. Tauc's line is fitted where α is 30,000 to 200,000 per cm, and no gap is given where it ends well below the cells' lowest transitions. The index is at 633 nm, from ε∞ in a finite field, with that spectrum's dispersion.", "check_against_measurements": {"summary": "Against measurements on dense films and bulk glasses of oxides and oxynitrides, this method's mean error, and its root-mean-square error in a change, were: density 1% low and 5% (45 cases); Young's modulus 18% low and 21% (29 cases); index 1% high and 3% (34 cases); dielectric constant κ 3% low and 37% (76 cases); Tauc gap 13% low and 23% (31 cases, and 1 with no value). Over amorphous materials of all sorts, they were 1% high and 2% for 50 bond lengths, and 1% high and 13% for 53 coordination numbers. No formation energy or thermal conductivity was compared.", "properties": {"density": {"bar": "met", "least_change_taken_as_resolved": "12%"}, "Young's modulus": {"bar": "missed, with an error in a change of 21% (23% among films), against a bar of 11% and 64% for predicting no change", "least_change_taken_as_resolved": "26%"}, "refractive index": {"bar": "missed, with an error in a change of 4.1% among films, against a bar of 3.5% and 19% for predicting no change", "least_change_taken_as_resolved": "7%"}, "dielectric constant κ": {"bar": "missed, with an error in a change of 37% (45% among films), against a bar of 15% and 90% for predicting no change", "least_change_taken_as_resolved": "57%"}, "mean bond length": {"bar": "missed, with an error in a change of 2.7% among films, against a bar of 2% and 22% for predicting no change", "least_change_taken_as_resolved": "4%"}, "mean coordination number": {"bar": "missed, with an error in a change of 13% (15% among films), against a bar of 10% and 69% for predicting no change", "least_change_taken_as_resolved": "17%"}}}, "atoms_in_the_cell": {"Ge": 8, "O": 64, "Si": 4, "Sn": 16, "Zn": 8}, "density_g_per_cm3": 5.467, "youngs_modulus_gpa": 99.733, "mean_coordination": 5.083, "mean_bond_length_angstrom": 1.966, "formation_energy_ev_per_atom": -1.835, "bulk_modulus_gpa": 82.732, "shear_modulus_gpa": 38.386, "failures": [], "structure_from_the_learned_potential": {"cubic_cell_side_angstrom": 10.863, "positions_angstrom": {"Ge": [[8.307, 0.201, 3.032], [1.717, 3.415, 5.114], [9.89, 8.072, 3.224], [1.345, 6.483, 10.634], [4.782, 3.252, 10.533], [3.733, 8.918, 4.831], [5.246, 6.432, 4.047], [5.59, 3.498, 5.312]], "O": [[5.235, 4.678, 4.014], [1.165, 1.503, 2.943], [1.226, 9.302, 7.307], [9.925, 9.795, 10.036], [0.168, 6.361, 3.124], [9.902, 2.723, 10.107], [5.737, 7.016, 0.131], [8.815, 3.78, 2.899], [4.205, 8.272, 9.564], [10.819, 4.379, 8.259], [8.749, 10.422, 7.247], [7.872, 5.316, 8.502], [8.494, 7.621, 10.677], [1.276, 7.191, 8.998], [0.514, 7.973, 0.556], [6.595, 0.726, 2.932], [10.637, 5.626, 10.837], [5.69, 7.169, 2.55], [8.747, 6.862, 2.408], [6.129, 10.693, 7.227], [10.631, 10.449, 5.703], [0.615, 8.86, 3.26], [3.597, 1.039, 2.399], [4.207, 2.082, 9.288], [2.751, 6.747, 0.862], [2.384, 4.195, 6.522], [9.401, 7.893, 8.164], [2.637, 3.867, 3.716], [5.804, 4.432, 6.754], [6.011, 9.425, 1.244], [2.433, 10.101, 4.752], [8.698, 1.169, 1.385], [0.64, 10.587, 1.116], [0.043, 3.911, 4.824], [1.786, 9.685, 9.843], [4.755, 1.983, 5.713], [4.112, 10.541, 0.047], [3.583, 7.205, 4.22], [1.833, 1.731, 5.434], [2.054, 4.795, 9.726], [0.672, 6.736, 6.386], [7.578, 1.233, 9.035], [5.997, 2.251, 0.614], [3.151, 9.018, 2.301], [5.316, 9.607, 4.66], [6.351, 7.284, 7.806], [5.473, 4.536, 9.64], [9.298, 1.9, 6.334], [3.298, 10.793, 7.834], [1.287, 1.429, 8.439], [7.965, 10.638, 4.876], [8.703, 9.368, 2.516], [3.781, 3.79, 0.977], [3.491, 6.416, 7.952], [8.685, 5.059, 5.579], [3.886, 8.564, 6.553], [6.37, 7.01, 5.27], [8.343, 4.602, 0.552], [9.47, 7.816, 4.956], [9.492, 1.299, 3.808], [7.465, 9.491, 9.216], [0.491, 3.664, 1.6], [7.03, 2.65, 4.778], [1.928, 1.966, 0.084]], "Si": [[0.49, 9.473, 10.844], [8.813, 8.637, 9.487], [9.171, 0.368, 5.846], [7.441, 10.761, 8.19]], "Sn": [[5.159, 6.415, 9.149], [1.602, 0.299, 6.638], [7.244, 7.766, 1.362], [2.787, 8.454, 8.223], [1.646, 5.534, 7.744], [1.854, 10.533, 2.776], [5.283, 0.499, 1.458], [8.976, 3.161, 4.825], [0.93, 3.078, 9.587], [10.433, 8.479, 6.58], [2.409, 2.824, 2.031], [4.269, 8.372, 0.73], [9.917, 5.127, 1.859], [2.788, 0.607, 9.719], [7.233, 5.805, 6.706], [9.223, 4.606, 9.604]], "Zn": [[1.934, 7.33, 2.674], [10.382, 1.997, 2.077], [4.789, 1.305, 7.532], [7.642, 2.992, 1.452], [5.88, 8.739, 6.519], [8.925, 1.01, 10.328], [6.017, 0.585, 4.911], [10.462, 5.824, 5.058]]}}, "structure_relaxed_by_dft": {"cubic_cell_side_angstrom": 10.793, "positions_angstrom": {"Ge": [[8.219, 0.134, 2.985], [1.74, 3.412, 5.103], [9.815, 7.976, 3.215], [1.338, 6.444, 10.591], [4.756, 3.245, 10.456], [3.698, 8.86, 4.74], [5.171, 6.367, 3.999], [5.549, 3.472, 5.259]], "O": [[5.253, 4.617, 3.91], [1.116, 1.542, 2.965], [1.186, 9.265, 7.313], [9.846, 9.736, 9.98], [0.149, 6.322, 3.11], [9.829, 2.709, 10.076], [5.734, 6.932, 0.143], [8.83, 3.632, 2.877], [4.171, 8.219, 9.554], [10.734, 4.377, 8.202], [8.756, 10.29, 7.083], [7.797, 5.258, 8.425], [8.425, 7.557, 10.612], [1.283, 7.175, 8.965], [0.493, 7.924, 0.603], [6.542, 0.773, 2.906], [10.533, 5.616, 10.773], [5.586, 7.183, 2.527], [8.635, 6.746, 2.434], [6.137, 10.661, 7.088], [10.624, 10.367, 5.578], [0.595, 8.807, 3.277], [3.552, 1.06, 2.422], [4.171, 2.069, 9.221], [2.738, 6.709, 0.914], [2.392, 4.179, 6.524], [9.344, 7.792, 8.119], [2.652, 3.896, 3.705], [5.742, 4.456, 6.672], [5.999, 9.386, 1.211], [2.41, 10.062, 4.755], [8.663, 1.112, 1.399], [0.612, 10.542, 1.146], [0.06, 3.891, 4.817], [1.766, 9.627, 9.815], [4.701, 1.973, 5.665], [4.037, 10.469, 0.095], [3.501, 7.106, 4.207], [1.881, 1.732, 5.415], [2.04, 4.785, 9.693], [0.689, 6.749, 6.343], [7.604, 1.236, 8.894], [5.965, 2.208, 0.58], [3.165, 8.992, 2.381], [5.282, 9.541, 4.541], [6.333, 7.283, 7.74], [5.454, 4.502, 9.536], [9.231, 1.847, 6.307], [3.291, 10.703, 7.801], [1.262, 1.424, 8.382], [7.885, 10.44, 4.79], [8.626, 9.235, 2.435], [3.794, 3.788, 1.0], [3.489, 6.397, 7.895], [8.626, 5.048, 5.51], [3.871, 8.526, 6.475], [6.318, 6.977, 5.189], [8.244, 4.56, 0.571], [9.362, 7.762, 4.944], [9.415, 1.168, 3.896], [7.427, 9.443, 9.097], [0.519, 3.685, 1.574], [7.006, 2.619, 4.769], [1.919, 1.976, 0.098]], "Si": [[0.473, 9.42, 0.012], [8.747, 8.563, 9.418], [9.156, 0.364, 5.626], [7.467, 10.694, 8.042]], "Sn": [[5.156, 6.395, 9.083], [1.587, 0.293, 6.592], [7.201, 7.723, 1.374], [2.799, 8.434, 8.164], [1.638, 5.539, 7.706], [1.809, 10.495, 2.808], [5.221, 0.498, 1.464], [8.935, 3.15, 4.846], [0.915, 3.072, 9.527], [10.326, 8.476, 6.544], [2.394, 2.835, 2.034], [4.255, 8.283, 0.792], [9.832, 5.081, 1.854], [2.758, 0.605, 9.671], [7.192, 5.809, 6.636], [9.14, 4.589, 9.559]], "Zn": [[1.922, 7.27, 2.72], [10.292, 2.013, 2.073], [4.77, 1.301, 7.489], [7.554, 2.942, 1.47], [5.865, 8.704, 6.406], [8.881, 0.967, 10.253], [5.983, 0.565, 4.899], [10.419, 5.8, 5.058]]}}, "run_times": ["melt and quench on the learned potential PET-MAD-S 1.6, 6 runs (97 to 100 atoms): 2,184 to 4,603 s each on 16 vCPUs (AMD EPYC, Intel Xeon).", "r²SCAN+rVV10 relaxation in VASP, 6 runs (97 to 100 atoms): 645 to 2,430 s each on 16 vCPUs (AMD EPYC, Intel Xeon).", "r²SCAN response to a field in VASP, 4 runs (97 to 100 atoms): 1,670 to 2,857 s each on 16 vCPUs (AMD EPYC, Intel Xeon).", "r²SCAN+rVV10 force constants in VASP, 4 runs (97 to 100 atoms): 1,416 to 2,252 s each on 16 vCPUs (AMD EPYC, Intel Xeon).", "r²SCAN+rVV10 elastic constants in VASP, 6 runs (97 to 100 atoms): 1,939 to 2,373 s each on 16 vCPUs (AMD EPYC, Intel Xeon).", "HSE06 levels in VASP, 4 runs (97 to 100 atoms): 208 to 453 s each on 16 vCPUs (AMD EPYC, Intel Xeon).", "r²SCAN optical spectrum in VASP, 4 runs (97 to 100 atoms): 1,069 to 1,928 s each on 16 vCPUs (AMD EPYC, Intel Xeon)."]}